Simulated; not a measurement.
{"series": "XPS lines: the O vacancy in a stack of Al₂O₃ on 4H-SiC(0001), by its depth at interface 2, the C face, (000-1), of 4H-SiC under Al₂O₃", "what_changes": "its depth. The atom with the hole differs too, as each member says", "about": "These values are gathered from the members' own records, and the series may have further members that aren't given here. A pair of members is compared in the methods that have both. The methods disagree on it if two put it in opposite orders, each by more than any stated margin, and it's otherwise too close to tell if one is within that margin. Signs are counted likewise. A percentage is null where the mean size is within the margin. Agreement between methods doesn't show that they're right.", "quantities": [{"quantity": "the change that the defect makes in an atom's Al 2p binding energy, in eV, with the defect in charge 0", "methods_and_checks": ["XPS binding energies by ΔSCF in VASP 6.6.1, with plane waves to 420 eV and PAW potentials, in the screened hybrid HSE06, the meta-GGA r²SCAN and the GGA PBEsol, each self-consistent. A binding energy is the total energy with one core electron taken from one atom, less the ground state's, with the atoms held. The valence electrons relax about the hole. The hole is spherical and has no spin, and the other core electrons are frozen, so there are no multiplets, spin–orbit splittings, satellites or widths. The structures were relaxed beforehand in our DFT code's HSE06. The runs have the one k-point (¼, ¼, ¼). The electron leaves the cell, and the hole's periodic images are removed by this study's own solution of Komsa and Pasquarello's model, with the layers' calculated optical permittivities. That leaves a lone hole at its nearest interface, with the thick layer on each side going on for ever, and with any layer of under 8.5 Å between them as it is. No layer has free carriers. The defect has the lowest form that a search found near its site, from starts that were built by rule or proposed by learned potentials. It's named as it was built, and its bonds show what it became. Only a few of the added and near atoms have a hole. Most near ones were picked for a bond to an added atom or for the largest change of their potential in our DFT code, so they aren't typical. Each charge has the spin that a search for lower electronic states found in our DFT code, and keeps it with the hole. Of the charges that stayed at the defect, those given are up to three that HSE06 has lowest as the Fermi level crosses the gap of 4H-SiC, with the one at its top, and the neutral one of a bare O vacancy. None under −4 was tried, and those over +4 only for some impurities and added protons. The defect's own images are removed by that model too, with static permittivities, and its cell is lined up with the clean stack at the far atoms. Each binding energy is calculated as a difference from the same line in a gas, and put on an absolute scale by the measured Al 2p at 79.33 eV in Al(C₅H₇O₂)₃ (as given in Schaaf, Lawrence Berkeley Laboratory preprint LBL-4176, 1975, on an old scale that is probably about 0.2 eV low). A shift uses no measured value. The valence edge of 4H-SiC is its bulk's, at the layer's middle in the clean stack, in each functional's own bands, and a crystal's includes spin–orbit coupling. Its distance from this cell's last filled level is our DFT code's, with r²SCAN's for PBEsol. A measurement from the Fermi level is higher by that level's height over the edge. Against measurements, this study's HSE06 values (r²SCAN's at metals) were off on average by 0.32 eV (28.4%) in 55 shifts of atoms at interfaces or defects (with the right sign in 50 of the 51 of 0.3 eV or more), 0.33 eV (12.1%) in 16 shifts between layers (with the right sign in 16 of the 16 of 0.3 eV or more) and 0.42 eV (42% of a typical shift of 1 eV) in 38 lines counted from another element's or from a metal's Fermi level. Our marks are 25% with nine right signs in ten for each of the first two groups, and 0.5 eV for the third. By those, the first misses. Without GeO₂'s values, whose miss led us to change Ge's PAW file, the first group was 0.29 eV (26.6%) off, and the first misses. 49 more measured values have no calculated one. A measured peak's assignment to a bonding is itself often inferred, and some were measured on another shell, as Ga's and Ge's 3d. As a test of the frozen core, HSE06's shifts between gas molecules were set against all-electron ΔSCF in PySCF: Al 2p was, on average over 2 shifts, 0.15 eV (12%) off. Each value is one atom's, in one small model, and atoms of one bonding differ by a few tenths of an eV in a glass. The core is frozen but for the hole."], "members": [{"member": "a vacancy of O (built at O250), 5.3 Å into the amorphous Al₂O₃ from interface 2: Al234, 1.9 Å from the defect's centre, with bonds to three O and one Al", "HSE06": -1.53, "r²SCAN": -1.57}, {"member": "a vacancy of O (built at O178), 2.1 Å into the amorphous Al₂O₃ from interface 2: Al207, 1.5 Å from the defect's centre, with bonds to four O and one Al", "HSE06": -0.91, "PBEsol": -0.8}, {"member": "a vacancy of O (built at O206), 1.8 Å into the amorphous Al₂O₃ from interface 2: Al244, 1.9 Å from the defect's centre, with bonds to two O and one C", "HSE06": -0.29, "r²SCAN": -0.38, "PBEsol": -0.33}, {"member": "a vacancy of O (built at O206), 1.8 Å into the amorphous Al₂O₃ from interface 2: Al246, 1.5 Å from the defect's centre, with bonds to two O, one Al and one C", "HSE06": -0.59, "r²SCAN": -0.65, "PBEsol": -0.53}]}, {"quantity": "the change that the defect makes in an atom's Al 2p binding energy, in eV, with the defect in charge +2", "methods_and_checks": ["XPS binding energies by ΔSCF in VASP 6.6.1, with plane waves to 420 eV and PAW potentials, in the screened hybrid HSE06, the meta-GGA r²SCAN and the GGA PBEsol, each self-consistent. A binding energy is the total energy with one core electron taken from one atom, less the ground state's, with the atoms held. The valence electrons relax about the hole. The hole is spherical and has no spin, and the other core electrons are frozen, so there are no multiplets, spin–orbit splittings, satellites or widths. The structures were relaxed beforehand in our DFT code's HSE06. The runs have the one k-point (¼, ¼, ¼). The electron leaves the cell, and the hole's periodic images are removed by this study's own solution of Komsa and Pasquarello's model, with the layers' calculated optical permittivities. That leaves a lone hole at its nearest interface, with the thick layer on each side going on for ever, and with any layer of under 8.5 Å between them as it is. No layer has free carriers. The defect has the lowest form that a search found near its site, from starts that were built by rule or proposed by learned potentials. It's named as it was built, and its bonds show what it became. Only a few of the added and near atoms have a hole. Most near ones were picked for a bond to an added atom or for the largest change of their potential in our DFT code, so they aren't typical. Each charge has the spin that a search for lower electronic states found in our DFT code, and keeps it with the hole. Of the charges that stayed at the defect, those given are up to three that HSE06 has lowest as the Fermi level crosses the gap of 4H-SiC, with the one at its top, and the neutral one of a bare O vacancy. None under −4 was tried, and those over +4 only for some impurities and added protons. The defect's own images are removed by that model too, with static permittivities, and its cell is lined up with the clean stack at the far atoms. Each binding energy is calculated as a difference from the same line in a gas, and put on an absolute scale by the measured Al 2p at 79.33 eV in Al(C₅H₇O₂)₃ (as given in Schaaf, Lawrence Berkeley Laboratory preprint LBL-4176, 1975, on an old scale that is probably about 0.2 eV low). A shift uses no measured value. The valence edge of 4H-SiC is its bulk's, at the layer's middle in the clean stack, in each functional's own bands, and a crystal's includes spin–orbit coupling. Its distance from this cell's last filled level is our DFT code's, with r²SCAN's for PBEsol. A measurement from the Fermi level is higher by that level's height over the edge. Against measurements, this study's HSE06 values (r²SCAN's at metals) were off on average by 0.32 eV (28.4%) in 55 shifts of atoms at interfaces or defects (with the right sign in 50 of the 51 of 0.3 eV or more), 0.33 eV (12.1%) in 16 shifts between layers (with the right sign in 16 of the 16 of 0.3 eV or more) and 0.42 eV (42% of a typical shift of 1 eV) in 38 lines counted from another element's or from a metal's Fermi level. Our marks are 25% with nine right signs in ten for each of the first two groups, and 0.5 eV for the third. By those, the first misses. Without GeO₂'s values, whose miss led us to change Ge's PAW file, the first group was 0.29 eV (26.6%) off, and the first misses. 49 more measured values have no calculated one. A measured peak's assignment to a bonding is itself often inferred, and some were measured on another shell, as Ga's and Ge's 3d. As a test of the frozen core, HSE06's shifts between gas molecules were set against all-electron ΔSCF in PySCF: Al 2p was, on average over 2 shifts, 0.15 eV (12%) off. Each value is one atom's, in one small model, and atoms of one bonding differ by a few tenths of an eV in a glass. The core is frozen but for the hole."], "members": [{"member": "a vacancy of O (built at O250), 5.3 Å into the amorphous Al₂O₃ from interface 2: Al234, 2.9 Å from the defect's centre, with bonds to five O", "note": "With the defect in charge +2, 7 bonds beyond the defect's own atoms have formed or broken, so the changes include a rearrangement of the stack.", "HSE06": 1.28, "r²SCAN": 1.25, "PBEsol": 1.09}, {"member": "a vacancy of O (built at O178), 2.1 Å into the amorphous Al₂O₃ from interface 2: Al207, 1.7 Å from the defect's centre, with bonds to five O", "note": "With the defect in charge +2, 6 bonds beyond the defect's own atoms have formed or broken, so the changes include a rearrangement of the stack."}, {"member": "a vacancy of O (built at O206), 1.8 Å into the amorphous Al₂O₃ from interface 2: Al244, 2.1 Å from the defect's centre, with bonds to three O and one C", "note": "With the defect in charge +2, Al246 lies 1.5 Å from its own site in the clean stack; 5 bonds beyond the defect's own atoms have formed or broken, so the changes include a rearrangement of the stack."}, {"member": "a vacancy of O (built at O206), 1.8 Å into the amorphous Al₂O₃ from interface 2: Al246, 2.9 Å from the defect's centre, with bonds to two O and one C", "note": "With the defect in charge +2, Al246 lies 1.5 Å from its own site in the clean stack; 5 bonds beyond the defect's own atoms have formed or broken, so the changes include a rearrangement of the stack.", "r²SCAN": 0.9}]}, {"quantity": "the change that the defect makes in an atom's O 1s binding energy, in eV, with the defect in charge +2", "methods_and_checks": ["XPS binding energies by ΔSCF in VASP 6.6.1, with plane waves to 420 eV and PAW potentials, in the screened hybrid HSE06, the meta-GGA r²SCAN and the GGA PBEsol, each self-consistent. A binding energy is the total energy with one core electron taken from one atom, less the ground state's, with the atoms held. The valence electrons relax about the hole. The hole is spherical and has no spin, and the other core electrons are frozen, so there are no multiplets, spin–orbit splittings, satellites or widths. The structures were relaxed beforehand in our DFT code's HSE06. The runs have the one k-point (¼, ¼, ¼). The electron leaves the cell, and the hole's periodic images are removed by this study's own solution of Komsa and Pasquarello's model, with the layers' calculated optical permittivities. That leaves a lone hole at its nearest interface, with the thick layer on each side going on for ever, and with any layer of under 8.5 Å between them as it is. No layer has free carriers. The defect has the lowest form that a search found near its site, from starts that were built by rule or proposed by learned potentials. It's named as it was built, and its bonds show what it became. Only a few of the added and near atoms have a hole. Most near ones were picked for a bond to an added atom or for the largest change of their potential in our DFT code, so they aren't typical. Each charge has the spin that a search for lower electronic states found in our DFT code, and keeps it with the hole. Of the charges that stayed at the defect, those given are up to three that HSE06 has lowest as the Fermi level crosses the gap of 4H-SiC, with the one at its top, and the neutral one of a bare O vacancy. None under −4 was tried, and those over +4 only for some impurities and added protons. The defect's own images are removed by that model too, with static permittivities, and its cell is lined up with the clean stack at the far atoms. Each binding energy is calculated as a difference from the same line in a gas, and put on an absolute scale by the measured O 1s at 539.9 eV in H₂O (as given in Huang, J. Chem. Theory Comput., 20, 7990, 2024). A shift uses no measured value. The valence edge of 4H-SiC is its bulk's, at the layer's middle in the clean stack, in each functional's own bands, and a crystal's includes spin–orbit coupling. Its distance from this cell's last filled level is our DFT code's, with r²SCAN's for PBEsol. A measurement from the Fermi level is higher by that level's height over the edge. Against measurements, this study's HSE06 values (r²SCAN's at metals) were off on average by 0.32 eV (28.4%) in 55 shifts of atoms at interfaces or defects (with the right sign in 50 of the 51 of 0.3 eV or more), 0.33 eV (12.1%) in 16 shifts between layers (with the right sign in 16 of the 16 of 0.3 eV or more) and 0.42 eV (42% of a typical shift of 1 eV) in 38 lines counted from another element's or from a metal's Fermi level. Our marks are 25% with nine right signs in ten for each of the first two groups, and 0.5 eV for the third. By those, the first misses. Without GeO₂'s values, whose miss led us to change Ge's PAW file, the first group was 0.29 eV (26.6%) off, and the first misses. 49 more measured values have no calculated one. A measured peak's assignment to a bonding is itself often inferred, and some were measured on another shell, as Ga's and Ge's 3d. Of the shifts in the first two groups, O's 12 were 0.50 eV (32.1%) off. As a test of the frozen core, HSE06's shifts between gas molecules were set against all-electron ΔSCF in PySCF: O 1s was, on average over 15 shifts, 0.02 eV (1%) off. Each value is one atom's, in one small model, and atoms of one bonding differ by a few tenths of an eV in a glass. The core is frozen but for the hole."], "members": [{"member": "a vacancy of O (built at O250), 5.3 Å into the amorphous Al₂O₃ from interface 2: O182, 2.2 Å from the defect's centre, with bonds to three Al", "note": "With the defect in charge +2, 7 bonds beyond the defect's own atoms have formed or broken, so the changes include a rearrangement of the stack. Going by the potential at this atom in our DFT code's HSE06, a cell of twice the area would add +0.12 eV to its line.", "HSE06": 0.86, "r²SCAN": 0.86, "PBEsol": 0.77}, {"member": "a vacancy of O (built at O250), 5.3 Å into the amorphous Al₂O₃ from interface 2: O191, 4.3 Å from the defect's centre, with bonds to four Al", "note": "With the defect in charge +2, 7 bonds beyond the defect's own atoms have formed or broken, so the changes include a rearrangement of the stack. Going by the potential at this atom in our DFT code's HSE06, a cell of twice the area would add -0.12 eV to its line.", "HSE06": 1.6, "r²SCAN": 1.6, "PBEsol": 1.52}, {"member": "a vacancy of O (built at O250), 5.3 Å into the amorphous Al₂O₃ from interface 2: O252, 3.4 Å from the defect's centre, with bonds to four Al", "note": "With the defect in charge +2, 7 bonds beyond the defect's own atoms have formed or broken, so the changes include a rearrangement of the stack.", "HSE06": 1.0, "r²SCAN": 0.98, "PBEsol": 0.9}, {"member": "a vacancy of O (built at O178), 2.1 Å into the amorphous Al₂O₃ from interface 2: O240, 4.1 Å from the defect's centre, with bonds to three Al", "note": "With the defect in charge +2, 6 bonds beyond the defect's own atoms have formed or broken, so the changes include a rearrangement of the stack."}, {"member": "a vacancy of O (built at O178), 2.1 Å into the amorphous Al₂O₃ from interface 2: O256, 2.4 Å from the defect's centre, with bonds to four Al", "note": "With the defect in charge +2, 6 bonds beyond the defect's own atoms have formed or broken, so the changes include a rearrangement of the stack."}, {"member": "a vacancy of O (built at O178), 2.1 Å into the amorphous Al₂O₃ from interface 2: O282, 1.9 Å from the defect's centre, with bonds to three Al", "note": "With the defect in charge +2, 6 bonds beyond the defect's own atoms have formed or broken, so the changes include a rearrangement of the stack."}, {"member": "a vacancy of O (built at O206), 1.8 Å into the amorphous Al₂O₃ from interface 2: O170, 2.1 Å from the defect's centre, with bonds to two Al and one C", "note": "With the defect in charge +2, Al246 lies 1.5 Å from its own site in the clean stack; 5 bonds beyond the defect's own atoms have formed or broken, so the changes include a rearrangement of the stack."}, {"member": "a vacancy of O (built at O206), 1.8 Å into the amorphous Al₂O₃ from interface 2: O276, 4.7 Å from the defect's centre, with bonds to four Al", "note": "With the defect in charge +2, Al246 lies 1.5 Å from its own site in the clean stack; 5 bonds beyond the defect's own atoms have formed or broken, so the changes include a rearrangement of the stack."}]}, {"quantity": "the change that the defect makes in an atom's O 1s binding energy, in eV, with the defect in charge 0", "methods_and_checks": ["XPS binding energies by ΔSCF in VASP 6.6.1, with plane waves to 420 eV and PAW potentials, in the screened hybrid HSE06, the meta-GGA r²SCAN and the GGA PBEsol, each self-consistent. A binding energy is the total energy with one core electron taken from one atom, less the ground state's, with the atoms held. The valence electrons relax about the hole. The hole is spherical and has no spin, and the other core electrons are frozen, so there are no multiplets, spin–orbit splittings, satellites or widths. The structures were relaxed beforehand in our DFT code's HSE06. The runs have the one k-point (¼, ¼, ¼). The electron leaves the cell, and the hole's periodic images are removed by this study's own solution of Komsa and Pasquarello's model, with the layers' calculated optical permittivities. That leaves a lone hole at its nearest interface, with the thick layer on each side going on for ever, and with any layer of under 8.5 Å between them as it is. No layer has free carriers. The defect has the lowest form that a search found near its site, from starts that were built by rule or proposed by learned potentials. It's named as it was built, and its bonds show what it became. Only a few of the added and near atoms have a hole. Most near ones were picked for a bond to an added atom or for the largest change of their potential in our DFT code, so they aren't typical. Each charge has the spin that a search for lower electronic states found in our DFT code, and keeps it with the hole. Of the charges that stayed at the defect, those given are up to three that HSE06 has lowest as the Fermi level crosses the gap of 4H-SiC, with the one at its top, and the neutral one of a bare O vacancy. None under −4 was tried, and those over +4 only for some impurities and added protons. The defect's own images are removed by that model too, with static permittivities, and its cell is lined up with the clean stack at the far atoms. Each binding energy is calculated as a difference from the same line in a gas, and put on an absolute scale by the measured O 1s at 539.9 eV in H₂O (as given in Huang, J. Chem. Theory Comput., 20, 7990, 2024). A shift uses no measured value. The valence edge of 4H-SiC is its bulk's, at the layer's middle in the clean stack, in each functional's own bands, and a crystal's includes spin–orbit coupling. Its distance from this cell's last filled level is our DFT code's, with r²SCAN's for PBEsol. A measurement from the Fermi level is higher by that level's height over the edge. Against measurements, this study's HSE06 values (r²SCAN's at metals) were off on average by 0.32 eV (28.4%) in 55 shifts of atoms at interfaces or defects (with the right sign in 50 of the 51 of 0.3 eV or more), 0.33 eV (12.1%) in 16 shifts between layers (with the right sign in 16 of the 16 of 0.3 eV or more) and 0.42 eV (42% of a typical shift of 1 eV) in 38 lines counted from another element's or from a metal's Fermi level. Our marks are 25% with nine right signs in ten for each of the first two groups, and 0.5 eV for the third. By those, the first misses. Without GeO₂'s values, whose miss led us to change Ge's PAW file, the first group was 0.29 eV (26.6%) off, and the first misses. 49 more measured values have no calculated one. A measured peak's assignment to a bonding is itself often inferred, and some were measured on another shell, as Ga's and Ge's 3d. Of the shifts in the first two groups, O's 12 were 0.50 eV (32.1%) off. As a test of the frozen core, HSE06's shifts between gas molecules were set against all-electron ΔSCF in PySCF: O 1s was, on average over 15 shifts, 0.02 eV (1%) off. Each value is one atom's, in one small model, and atoms of one bonding differ by a few tenths of an eV in a glass. The core is frozen but for the hole."], "members": [{"member": "a vacancy of O (built at O250), 5.3 Å into the amorphous Al₂O₃ from interface 2: O182, 2.3 Å from the defect's centre, with bonds to four Al", "note": "Going by the potential at this atom in our DFT code's HSE06, a cell of twice the area would add +0.12 eV to its line.", "HSE06": 0.13, "r²SCAN": 0.12, "PBEsol": 0.11}, {"member": "a vacancy of O (built at O250), 5.3 Å into the amorphous Al₂O₃ from interface 2: O191, 4.3 Å from the defect's centre, with bonds to four Al", "PBEsol": 0.92}, {"member": "a vacancy of O (built at O250), 5.3 Å into the amorphous Al₂O₃ from interface 2: O252, 3.4 Å from the defect's centre, with bonds to three Al", "HSE06": -0.46, "r²SCAN": -0.46, "PBEsol": -0.45}, {"member": "a vacancy of O (built at O178), 2.1 Å into the amorphous Al₂O₃ from interface 2: O240, 3.9 Å from the defect's centre, with bonds to three Al", "HSE06": 0.13, "r²SCAN": 0.12, "PBEsol": 0.11}, {"member": "a vacancy of O (built at O178), 2.1 Å into the amorphous Al₂O₃ from interface 2: O256, 2.5 Å from the defect's centre, with bonds to three Al", "HSE06": -0.13, "r²SCAN": -0.13, "PBEsol": -0.11}, {"member": "a vacancy of O (built at O178), 2.1 Å into the amorphous Al₂O₃ from interface 2: O282, 2.0 Å from the defect's centre, with bonds to four Al", "HSE06": 0.74, "r²SCAN": 0.73, "PBEsol": 0.72}, {"member": "a vacancy of O (built at O206), 1.8 Å into the amorphous Al₂O₃ from interface 2: O170, 2.4 Å from the defect's centre, with bonds to one Al and one C", "HSE06": 0.21, "r²SCAN": 0.2, "PBEsol": 0.21}, {"member": "a vacancy of O (built at O206), 1.8 Å into the amorphous Al₂O₃ from interface 2: O276, 4.8 Å from the defect's centre, with bonds to three Al", "HSE06": 0.1, "r²SCAN": 0.1, "PBEsol": 0.09}]}]}